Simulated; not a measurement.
{"formula": "ZrCr2", "space_group": "I4_122", "property": "the elastic constants, and the bulk, shear and Young's moduli", "method": {"name": "small strains, starting from the crystal as relaxed in r²SCAN+D3", "program": "our DFT code", "run_in": "r²SCAN+D3", "as_run": ["Our DFT code strained the relaxed crystal, in r²SCAN+D3."], "by_quantity": ["elastic constant C₁₁, elastic constant C₁₂, elastic constant C₁₃, elastic constant C₃₃, elastic constant C₄₄, elastic constant C₆₆: r²SCAN+D3; in the listed cell's axes, as a mean over any domains of the calculated I4_1/amd structure"], "in_general": "The cell is strained slightly along each independent direction, its atoms are relaxed, and the elastic constants are read from the stresses, in the ground state's own method and magnetic order. The moduli are Hill's means for a dense polycrystal at 0 K. They say how a perfect crystal gives at first, and nothing of when it yields or breaks. Our DFT code, VASP or ABINIT gives the forces and stresses, and our own scripts fit the constants to them. Outside our DFT code they also relax the atoms, and they correct VASP's stress for its cutoff."}, "notes": ["Our DFT code strained the relaxed crystal, in r²SCAN+D3."], "structure": {"cell": {"a": 5.062, "c": 7.535}, "sites": [["Zr", "4a", 0, 0, 0], ["Cr", "8f", 0.494, 0.25, 0.125]], "relaxed_in": "r²SCAN+D3", "starting_structure": "a measured one from the Crystallography Open Database"}, "values": {"bulk_modulus_in_GPa": 73, "shear_modulus_in_GPa": 59, "Young's_modulus_in_GPa": 139}, "notes_on_the_results": {"notes": ["Elastic constants in GPa (atoms relaxed under strains of about 2%, x along a and y in the plane of a and b): C₁₁ = 151, C₁₂ = 50.8, C₁₃ = 23.9, C₃₃ = 158, C₄₄ = 65.0, C₆₆ = 48.0.", "A polycrystal, by Hill's mean: bulk modulus 72.9 GPa, shear modulus 59.0 GPa, Young's modulus 139 GPa, Poisson's ratio 0.18."]}, "run_times": {"this_calculation": ["Our DFT code, r²SCAN+D3 relaxation in a fixed cell for the elastic constants, 5 runs (12 atoms, 1,764 k-points, spin-polarised): from 3.1 min (2 steps) to 9.4 min (4 steps) on 16 vCPUs, summing to 31 min."]}}